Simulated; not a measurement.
{"formula": "TiAl", "space_group": "P4/mmm", "property": "the thermal expansion, the Grüneisen parameter, and the volume and bulk modulus when warm", "method": {"name": "quasi-harmonic phonons, starting from the crystal as relaxed in r²SCAN", "program": "The DFT code; the learned potential PET-OMat", "settings": {"functional": "r2SCAN", "axes": false}, "run_in": "r²SCAN", "in_general": "Phonons at a few wavevectors are calculated with the crystal pulled and pushed, after relaxing it in the chosen functional. Grüneisen's relation gives the expansion, at the volume of 0 K. Further anharmonicity and magnetic disorder are left out. For 50 simple crystals at 300 K, PBEsol and r²SCAN were typically 5–10% off measurement, and one time in ten a quarter off (Adachi, 2009; Corruccini and Gniewek, 1961; others). The DFT code gives the forces and stresses. Our own scripts take the compliance and the phonons by finite differences, and sum over the modes. Learned potentials, on structures that they relaxed, usually guide the choice of wavevectors and swelling."}, "values": {"mean_linear_thermal_expansion_at_300_K_by_r²SCAN_in_10⁻⁶/K": null, "mean_linear_thermal_expansion_from_300_to_1000_K_by_r²SCAN_in_10⁻⁶/K": null, "mean_Grüneisen_parameter_at_300_K_by_r²SCAN": null, "thermal_pressure_coefficient_at_300_K_by_r²SCAN_in_MPa/K": null, "Reuss_bulk_modulus_at_300_K_by_r²SCAN_in_GPa": null, "heat_capacity_at_constant_pressure_at_300_K_by_r²SCAN_in_J/(K·mol_of_atoms)": null, "volume_at_300_K_with_vibrations_by_r²SCAN_in_Å³_per_atom": null, "mean_linear_thermal_expansion_at_300_K_in_the_full_quasi-harmonic_approximation_by_r²SCAN_in_10⁻⁶/K": null, "share_of_the_positive_part_of_the_expansion_at_300_K_that_modes_with_a_negative_Grüneisen_parameter_cancel_by_r²SCAN_in_%": null}, "structure": {"cell": {"a": 2.81, "c": 4.075}, "sites": [["Ti", "1a", 0, 0, 0], ["Al", "1d", 0.5, 0.5, 0.5]], "relaxed_in": "r²SCAN", "starting_structure": "a calculated one from the Materials Project"}, "notes_on_the_results": {"notes": ["Thermal expansion, quasi-harmonic to first order, in the DFT code with r²SCAN. The expansion isn't settled, since in at least one of its runs a moment ended 0.4 μB from its value in the relaxed crystal, because either the moments are delicate or that run settled in another magnetic state."]}, "run_times": {"this_calculation": ["The learned potential PET-OMat, relaxation, and quasi-harmonic phonons in supercells (2-atom unit cell): 26 s on 4 vCPUs (AMD EPYC).", "r²SCAN single point, 8 runs (4 atoms, 3,456 k-points, spin-polarised): 26 s to 2.5 min each on 4 vCPUs, summing to 7.7 min.", "Together these used 32 vCPU-minutes."]}}